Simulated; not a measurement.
{"formula": "GdMg2", "space_group": "Fd-3m", "property": "altermagnetism and spin splitting", "method": {"name": "r²SCAN", "program": "dft", "known_error": "Its classing of a given order agreed with a second analysis for all 137 antiferromagnets in our tests, so it is as sure as the calculated order and structure."}, "notes": ["The remaining notes are on the crystal's structure and ground state.", "r²SCAN can choose the wrong magnetic order in a metal."], "caution": "The crystal's structure or ground state is in some doubt; see the notes after the results.", "values": {"is_altermagnet": false, "largest_spin_moment_within_a_sphere_μB": 7.65}, "structure": {"origin_choice": 2, "cell": {"a": 8.599}, "sites": [["Gd", "8a", 0.125, 0.125, 0.125], ["Mg", "16d", 0.5, 0.5, 0.5]], "relaxed_in": "r²SCAN", "starting_structure": "a measured one from the Crystallography Open Database"}, "ground_state": {"method": "r²SCAN", "program": "dft", "energy_above_hull_meV_per_atom": 0, "magnetic_order": "antiferromagnetic"}, "notes_on_the_results": {"notes": ["In the calculated order, spins are opposed in 1/4 of the Gd–Gd pairs at 3.72 Å. The real crystal's pattern can be another.", "It isn't an altermagnet, since a translation takes one spin's atoms to the other's, which makes the two spins' bands the same at every k-point. None of the orders that were searched is one.", "The remaining notes are on the crystal's structure and ground state.", "In its magnetic order, a distortion shifts atoms by up to 0.01 Å, which is averaged out in the structure that is given."]}}